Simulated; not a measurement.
{"formula": "FeAl(BO3)2", "space_group": "R-3", "property": "electronic permittivity and Born charges", "method": {"name": "HSE06 perturbation theory, with the ions held, on the structure from r²SCAN+U (U = 2.5 eV on Fe), in its magnetic order and averaged over that order's domains", "program": "dft", "known_error": "In our tests of HSE06 on 15 magnetic insulators, beside four in which it gave no value or didn't finish, the electronic permittivity was typically 6% from the measured one, and no crystal's mean error was much over 10%, except in two compounds of Eu, whose values were 20 and 51% too high."}, "notes": ["The indices and the reflectance, at normal incidence, hold well below the gap and above the vibrations, and the polarisability is by Clausius and Mossotti's relation. A single permittivity is a mean over directions, and the single index and the reflectance follow from the mean electronic permittivity. The principal indices are listed lowest first, and the birefringence is their spread.", "Tensors have x along a and y in the plane of a and b, and a Born tensor is that of the atom at its site's listed position, with a row for each direction of the field.", "The structure's stability wasn't tested in HSE06.", "The remaining notes are on the crystal's structure and ground state.", "In our tests on oxides, the gap in r²SCAN with a U missed measured ones by 0.5 eV on average, and was about as often too wide as too narrow.", "r²SCAN+U can choose the wrong magnetic order, or give one to a crystal that really has none."], "structure": {"cell": {"a": 4.551, "c": 14.162}, "sites": [["Fe", "3a", 0, 0, 0], ["Al", "3b", 0, 0, 0.5], ["B", "6c", 0, 0, 0.2462], ["O", "18f", 0.0141, 0.3093, 0.2468]], "relaxed_in": "r²SCAN+U (U = 2.5 eV on Fe)", "starting_structure": "a calculated one from the Alexandria database"}, "values": {"electronic_permittivity": 3.64, "refractive_index": 1.91, "principal_refractive_indices": [1.848, 1.937, 1.937], "birefringence": 0.089, "reflectance_below_the_gap": 0.098, "electronic_polarisability_Å3_per_formula_unit": 9.46, "electronic_permittivity_tensor": [[3.75, 0, 0], [0, 3.75, 0], [0, 0, 3.42]], "born_charges_e": [{"site": "Fe", "mean": 3.69, "tensor": [[3.76, 0.28, 0], [-0.28, 3.76, 0], [0, 0, 3.56]]}, {"site": "Al", "mean": 3.4, "tensor": [[3.28, 0.13, 0], [-0.13, 3.28, 0], [0, 0, 3.64]]}, {"site": "B", "mean": 2.36, "tensor": [[2.97, -0.42, 0], [0.42, 2.97, 0], [0, 0, 1.15]]}, {"site": "O", "mean": -1.97, "tensor": [[-2.07, 0.49, 0.49], [0.35, -2.26, 0.12], [0.4, 0.15, -1.58]]}]}, "ground_state": {"method": "r²SCAN+U", "program": "dft", "energy_above_hull_meV_per_atom": 5, "magnetic_order": "antiferromagnetic"}, "run_times": {"this_property": ["HSE06 single point (20 atoms, 32 k-points, spin-polarised): 21 s on 16 vCPUs (Intel Xeon).", "HSE06 DFPT permittivity and Born charges with their ground state (20 atoms, 32 k-points, further k-points of its own for the field's response, spin-polarised): 6.2 min on 16 vCPUs (Intel Xeon).", "Together these used 1.7 vCPU-hours."]}}